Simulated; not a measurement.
{"formula": "CaSc3Se4", "space_group": "P4/mmm", "property": "orbital make-up of the electronic states", "method": {"name": "r²SCAN, with Löwdin's projections of the states", "program": "our DFT code", "known_error": "In our tests on 61 crystals, our DFT code and VASP agreed within 0.05 eV on a centre and 1 point on a share nine times in ten, but another choice of orbitals often changes a share by 10 to 60% of itself, and typically moves a centre by 0.1 eV, or by 0.3 for an early metal's d and 0.7 for a metal's p."}, "notes": ["Our DFT code projects the states on free atoms' orbitals, made orthogonal by Löwdin's method, and our own script averages over energy, so counts and shares are approximate.", "A shell's centre is the mean energy of the middle 80% of its filled states, over all its element's atoms, and its marks are the means around their 10% and 90% points. Its count includes its share of the bonds, so a formally empty shell has one too.", "Energies are from the Fermi level, and states are counted down to −17 eV. A shell may have gaps between its marks, so its centre is a mean and needn't be a level. Weight in a distant band can pull a mark far out, and the centre too.", "Densities of states are of both spins, and are converged to about 5%, except beside narrow peaks and in dips. Those at the Fermi level are averaged over about 0.1 eV, so beside a steep edge they take in its tail.", "The rest of the states lies in shells that aren't named, such as most elements' outer s, or in no orbital, as between the atoms. Most metals' empty p shells aren't projected on, so their neighbours' counts and shares take in part of that weight.", "The empty d shell of Ca is projected on for the shares, and not for the counts.", "The d shells of Ca and Sc are wide enough to take in part of the neighbours' states, so their weight in the filled states and at the Fermi level can be too high.", "These states are calculated without spin–orbit coupling, which would split Se 4p."], "values": {"filled_shells": {"Sc 3d": {"electrons_per_atom": 1.9, "centre_eV": -3.12, "lower_mark_eV": null, "upper_mark_eV": -0.2}, "Se 4p": {"electrons_per_atom": 4.9, "centre_eV": -4.98, "lower_mark_eV": -6.5, "upper_mark_eV": -3.8}}, "states_at_the_fermi_level_per_eV_per_atom": 0.52, "mean_states_per_eV_per_atom_in_ranges_from_the_fermi_level": {"−1.5 to 0 eV": 0.25, "−0.3 to 0 eV": 0.42, "0 to 0.3 eV": 0.63, "0 to 1.5 eV": 1.29}, "shares_at_the_fermi_level_percent": {"Sc 3d": 84, "Se 4p": 6, "Ca 3d": 4, "the rest": 6}, "states_at_the_fermi_level_per_eV_per_atom_of_its_element": {"Ca 3d": 0.18, "Sc 3d": 1.16, "Se 4p": 0.059}}, "structure": {"cell": {"a": 3.94, "c": 11.151}, "sites": [["Ca", "1a", 0, 0, 0], ["Sc", "1b", 0, 0, 0.5], ["Sc", "2h", 0.5, 0.5, 0.261], ["Se", "1c", 0.5, 0.5, 0], ["Se", "1d", 0.5, 0.5, 0.5], ["Se", "2g", 0, 0, 0.2565]], "relaxed_in": "r²SCAN", "starting_structure": "a calculated one from the Open Quantum Materials Database"}, "ground_state": {"method": "r²SCAN", "program": "our DFT code", "energy_above_hull_meV_per_atom": 69, "magnetic_order": "none"}, "notes_on_the_results": {"notes": ["Part of Sc 3d lies far down, among the s bands, which pull its lower mark down to −8.7 eV, so that isn't given as a value.", "Within 1.5 eV of the Fermi level the density of states, per eV and atom and averaged over about 0.1 eV, is highest (2.18) at +1.45 eV. Within 1.5 eV of the Fermi level it is lowest (0.048) at the lower end of that range."]}, "run_times": {"this_property": ["Our DFT code, r²SCAN single point with density of states, 2 runs (8 atoms, 324 k-points, 1,734-point k-mesh for the density of states): 12 to 18 s each on 16 vCPUs.", "Of these, the runs added for the analysis of the shells (methods run: r²SCAN) used 4.8 vCPU-minutes.", "Of these, the runs added for the analysis of the Fermi level (methods run: r²SCAN) used 3.2 vCPU-minutes.", "A calculation may also rest on runs that weren't added for it."]}}